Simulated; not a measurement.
{"formula": "MgCO3", "space_group": "R-3c", "property": "Bader charges", "method": {"name": "r²SCAN, with Bader's analysis of the density", "program": "our DFT code", "known_error": "In our tests on over 100 crystals, our DFT code's and VASP's mean charges of an element differed by 0.01 e in the median, and by about 0.3 e at most, in perchlorates, where our DFT code's match a calculation with all the electrons."}, "notes": ["A Bader charge is not an oxidation state: in a salt it's usually smaller, and in an alloy it also counts how the atoms share the space.", "Our own script averages the atoms' charges, and gives any maximum of the density on a bond between two like atoms of a non-metal or metalloid to those atoms.", "The remaining notes are on the crystal's structure and ground state.", "The gap in r²SCAN is typically 20 to 30% too narrow, by our tests."], "caution": "The crystal's structure or ground state is in some doubt; see the notes after the results.", "structure": {"cell": {"a": 4.636, "c": 14.949}, "sites": [["Mg", "6b", 0, 0, 0], ["C", "6a", 0, 0, 0.25], ["O", "18e", 0.277, 0, 0.25]], "relaxed_in": "r²SCAN", "starting_structure": "a measured one from the Crystallography Open Database"}, "values": {"mean_charges_e": {"Mg": 1.78, "C": 2.39, "O": -1.39}, "mean_basin_volumes_Å3": {"Mg": 4.8, "C": 2.8, "O": 13.0}}, "ground_state": {"method": "r²SCAN", "program": "our DFT code", "energy_above_hull_meV_per_atom": 0, "magnetic_order": "none"}, "notes_on_the_results": {"notes": ["The remaining notes are on the crystal's structure and ground state.", "Learned potentials relaxed some other structures of this formula and put them higher, and DFT didn't calculate them, so one may still be lower."]}, "run_times": {"this_property": ["Our DFT code, r²SCAN single point with Bader charges (10 atoms, 448 k-points): 7 s on 4 vCPUs (Intel Xeon)."]}}